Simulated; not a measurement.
{"formula": "RbMgBr3", "space_group": "P6_3/mmc", "property": "effective masses", "method": {"name": "r²SCAN+rVV10 without spin–orbit coupling or phonons, as the bare bands' conductivity masses, averaged over each edge's carriers at 300 K", "program": "The DFT code and BoltzTraP2 26.3.1", "known_error": "In our tests against HSE06 with spin–orbit coupling, r²SCAN's mean masses were 8% off for the electrons of 12 semiconductors and 13% off for the holes of nine, which were mostly too light."}, "notes": ["A carrier's mass is the harmonic mean over directions.", "The distance to the next band is the least at one k-point, among the states within 0.1 eV of the edge.", "The remaining notes are on the crystal's structure and ground state.", "The gap of a halide in r²SCAN+rVV10 is typically 25 to 35% too narrow, by our tests."], "values": {"electron_mass_mₑ": 0.32, "electron_masses_by_direction_mₑ": {"in the ab plane": 0.32, "along c": 0.31}, "electron_density_of_states_mass_mₑ": 0.31, "effective_density_of_conduction_states_at_300_K_per_cm3": 4.3e+18, "conduction_bottom_at": "Γ", "distance_to_the_next_conduction_band_eV": 0.77, "hole_mass_mₑ": 1.4, "hole_masses_by_direction_mₑ": {"in the ab plane": 1.2, "along c": 2.1}, "hole_density_of_states_mass_mₑ": 1.3, "effective_density_of_valence_states_at_300_K_per_cm3": 3.8e+19, "valence_top_at": "Γ", "distance_to_the_next_valence_band_eV": 0.19}, "structure": {"cell": {"a": 7.399, "c": 6.412}, "sites": [["Rb", "2c", "1/3", "2/3", 0.25], ["Mg", "2a", 0, 0, 0], ["Br", "6h", 0.835, 0.67, 0.25]], "relaxed_in": "r²SCAN+rVV10", "starting_structure": "a calculated one, made by putting other elements into a structure from the Materials Project or the Crystallography Open Database and relaxing it with the learned potential PET-OMat"}, "ground_state": {"method": "r²SCAN+rVV10", "program": "dft", "energy_above_hull_meV_per_atom": 0, "magnetic_order": "none"}, "run_times": {"this_property": ["r²SCAN+rVV10 single point with band energies, 2 runs (10 atoms, 36 k-points, bands at 28 k-points): 10 to 11 s each on 4 vCPUs (Intel Xeon).", "r²SCAN+rVV10 single point with band energies, 3 runs (10 atoms, 36 k-points): from 6 s (bands at 320 k-points) to 13 s (bands at 81 k-points) on 16 vCPUs, summing to 26 s.", "BoltzTraP2, band interpolation and Boltzmann transport (10 atoms, 7 bands, 117 irreducible k-points): 6 s on 4 vCPUs (Intel Xeon).", "Together these used 8.7 vCPU-minutes."]}}